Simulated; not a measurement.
{"title": "Selective deposition: the packing of a layer of BuSH [butanethiol] on amorphous SiO₂ with 4.1 OH per nm²", "series": [{"series": "Selective deposition: a layer of BuSH [butanethiol] on each surface", "what_changes": "the surface"}, {"series": "Selective deposition: a layer of each inhibitor on amorphous SiO₂ with 4.1 OH per nm²", "what_changes": "the inhibitor"}], "layer": "a layer of C₄H₉S from BuSH, held by S–Si bonds, in place of some of the face's OH", "equation": "BuSH + OH* → C₄H₉S* + H₂O", "notation": "A star marks what is bound to the surface.", "method": {"slab": "The slab was cut from a glass that the learned potential PET-MAD-S 1.6 quenched from the melt, and that r²SCAN+rVV10 relaxed to zero stress. Its lower part is held, and the cut bonds there are capped with H or OH. That potential chose which silanols to condense, and annealed the top, and r²SCAN+rVV10 then chose among several forms. For this record DFT relaxed all but the 34 held atoms of the slab's 101 (Si₂₉H₁₂O₆₀), in a periodic cell of 12.05 by 12.04 Å at 91° (1.45 nm²) that is 30 Å high.", "dft": "Plane-wave PAW DFT, with a cutoff of 540 eV (around which the plane waves fade out), the Γ point alone, Gaussian smearing of 0.01 eV and a dipole correction. Each gas is one molecule in a box, at the same cutoff. Structures were converged on r²SCAN+rVV10's own forces, nearly always to 0.04 eV/Å, and to 0.1 unless a doubt says otherwise, by our optimiser, in which a learned potential only chooses the next point. Each energy is then a single point with a search for lower electronic states, magnetic ones included. The values in HSE06-D3(BJ), optB88-vdW, rev-vdW-DF2 and ωB97M-V are such single points on r²SCAN+rVV10's structures, and not those methods' own minima or saddles.", "form": "Its form is the product of a first reaction on the clean face: condensation of its S–H with the face's O–H group.", "search": "Molecules were added one at a time, from 477 starts in all, which the potential PET-MAD (PET-MAD-S 1.6, learned from r²SCAN without spin), with D3(BJ) added, relaxed and ranked. In that search each took the lowest site that was left, and the earlier ones kept theirs, though DFT may have preferred other sites at each coverage. The best were also annealed from 450 K with a second learned potential. At each listed coverage DFT took a few steps from the best few of each search, and relaxed the lowest. A lower packing may exist."}, "known_errors": ["This method's transition states missed our check against measurements: r²SCAN+rVV10 put 18 of 19, mostly of small molecules on silicon and metals, lower against the gas than experiments do, and was off by 0.38 eV on average (76% of their mean size, or 3.7 decades in a rate at 250 °C), and rev-vdW-DF2 by 0.30 eV (59%). A second check judged r²SCAN+rVV10's mean errors by pass marks that we fixed beforehand. Its measurements are mostly of small molecules, and its desorptions mostly of weakly bound ones, near 200 K. The 55 free-energy barriers to desorption from metals were 22% off, mostly too high, which passes, but is no better than guessing one value for all (rev-vdW-DF2 was 30% off, mostly too low, and misses). Without Au and Ag r²SCAN+rVV10's error is 32%, which would miss. The 31 on bare oxides and graphite were 18% off, which passes (rev-vdW-DF2 was 29% off, and misses). The 20 prefactors of desorption were 1.5 decades off, mostly too high, which only just passes, but is no better than guessing one value for all. The 16 free-energy barriers to a first reaction on metals were 26% off, mostly too low, which misses (rev-vdW-DF2 was 26% off, mostly too low, and misses). The 14 free-energy barriers to a layer's decomposition on metals were 51% off, mostly too high, which misses, and is no better than guessing one value for all (rev-vdW-DF2 was 50% off, and misses). The worst was four times too high, in a perfect layer that left its fragments no free site, and 3 more layers gave no value. The 10 chances that a precursor reacts at a collision were 4.2 decades off, too high in 8, which misses, and is no better than guessing one value for all (rev-vdW-DF2 was 4.0 decades off, too high in 8, and misses). About half of those references are our estimates from the dose that saturates a face, whereas the calculation is for its best site. The 12 chances that H₂ or CH₄ reacts at a collision with a metal were 1.6 decades off, too high in 12, which passes (rev-vdW-DF2 was 1.0 decades off, too high in 10, and passes). The 43 full layers' densities were 27% off, which misses. On metals the outcome was right for 42 of 43 molecules that react on heating, and 18 of 27 that leave whole, which misses. Another 5 of its slowest cases hadn't ended. No rate was checked for a precursor of Mo, Ru or Hf, on a native oxide, or for any precursor on a layer.", "Of 30 random early layers that were searched again, twice as hard and from another seed, 28 (nine on conductors) were compared in r²SCAN+rVV10, as the other two had since been given another form. The full layer's count changed in 10 (36%), by one molecule in seven and by two in three, so its density is rough. At the same coverage the mean energy of adding moved by 0.05 eV on average (4% of its mean size), either way. The first molecule's moved by over 0.1 eV in five, and by 0.69 eV (32%) at most.", "This is one patch of 1.5 nm² of one glass, whose sites differ from each other and from other patches'. It has strained small rings, and hollows about 5 Å deep.", "Every molecule takes one form, that of the first on the clean face, and counts only if it lies about as close to the face as that. Later reactions, such as further bonds to the face or cross-links, are left out, as are the barriers to adding each molecule. The cell holds a whole number of molecules, so the density comes in steps of 0.69 per nm². A real layer has disorder and gaps that so small a cell can't show.", "Energies are electronic ones, extrapolated to no smearing, with no zero-point, thermal or entropy terms and no spin–orbit coupling. They hold for this slab and coverage, and the slab's size wasn't varied for this case.", "These are calculated steps on ideal slabs, and no forecast of whether or where a film grows, even where the methods agree. A rule that we built on such steps called 22 of 50 published cases of selective deposition rightly (44%), where always saying “no selectivity” gets 25.", "The SiO₂ slab isn't in its lowest form. The values here count from the slab as it was prepared, unless they say otherwise."], "coverages": {"about": "An energy of adding is the equation's, for each molecule that was added since the row before, and is negative where that is favourable. Heights are those of each molecule's top atom above the clean face's four highest heavy atoms. The hidden share and the widest opening (a circle's diameter) are of the molecules' van der Waals spheres, seen from straight above. The spacing is the mean distance to the nearest molecule's foot. Charges are Bader's, for each molecule's largest fragment. All but the energies are r²SCAN+rVV10's.", "in_order": [{"molecules": 0, "per_nm2": 0.0, "protons_on_the_face": {"O–H": 6}, "dipole_e_Å": -0.49, "levels_from_the_vacuum_eV": {"highest_filled": -8.16, "lowest_empty": -1.93}}, {"molecules": 1, "per_nm2": 0.7, "energy_of_adding_eV": {"r²SCAN+rVV10": 0.24, "rev-vdW-DF2": 0.19, "optB88-vdW": 0.06, "HSE06-D3(BJ)": 0.06, "ωB97M-V": 0.2}, "bonds_to_the_face": {"S–Si": {"for_each_molecule": 1.0, "mean_Å": 2.1}}, "heights_Å": [1.8], "spacing_Å": 12.0, "hidden_share": 0.24, "widest_opening_Å": 9.1, "charge_e": -0.68, "protons_on_the_face": {"O–H": 5}, "dipole_e_Å": -0.63, "levels_from_the_vacuum_eV": {"highest_filled": -6.72, "lowest_empty": -2.07}}, {"molecules": 2, "per_nm2": 1.4, "bonds_to_the_face": {"S–Si": {"for_each_molecule": 1.0, "mean_Å": 2.1}}, "heights_Å": [1.9, 5.7], "spacing_Å": 3.8, "hidden_share": 0.39, "widest_opening_Å": 7.4, "charge_e": -0.68, "protons_on_the_face": {"O–H": 4}, "dipole_e_Å": -0.31, "levels_from_the_vacuum_eV": {"highest_filled": -6.2, "lowest_empty": -1.65}}, {"molecules": 3, "per_nm2": 2.1, "bonds_to_the_face": {"S–Si": {"for_each_molecule": 1.0, "mean_Å": 2.11}}, "heights_Å": [2.0, 2.5, 4.3], "spacing_Å": 4.3, "hidden_share": 0.62, "widest_opening_Å": 5.3, "charge_e": -0.68, "protons_on_the_face": {"O–H": 3}, "dipole_e_Å": -0.25, "levels_from_the_vacuum_eV": {"highest_filled": -6.11, "lowest_empty": -1.56}}, {"molecules": 4, "per_nm2": 2.8, "bonds_to_the_face": {"S–Si": {"for_each_molecule": 1.0, "mean_Å": 2.11}}, "heights_Å": [2.4, 2.6, 4.2, 4.3], "spacing_Å": 4.0, "hidden_share": 0.8, "widest_opening_Å": 2.7, "charge_e": -0.68, "protons_on_the_face": {"O–H": 2}, "dipole_e_Å": -0.02, "levels_from_the_vacuum_eV": {"highest_filled": -5.73, "lowest_empty": -1.3}}, {"molecules": 5, "per_nm2": 3.4, "is": "the full layer", "bonds_to_the_face": {"S–Si": {"for_each_molecule": 1.0, "mean_Å": 2.11}}, "heights_Å": [1.9, 2.7, 3.7, 4.5, 4.6], "spacing_Å": 3.6, "hidden_share": 0.94, "widest_opening_Å": 1.6, "charge_e": -0.69, "protons_on_the_face": {"O–H": 1}, "dipole_e_Å": 0.14, "levels_from_the_vacuum_eV": {"highest_filled": -5.33, "lowest_empty": -1.08}}, {"molecules": 6, "per_nm2": 4.1, "is": "one more than the full layer", "bonds_to_the_face": {"S–Si": {"for_each_molecule": 1.2, "mean_Å": 2.21}}, "heights_Å": [2.7, 3.5, 3.9, 5.0, 5.2, 5.5], "spacing_Å": 3.3, "hidden_share": 0.95, "widest_opening_Å": 1.5, "charge_e": -0.69, "dipole_e_Å": 0.31, "levels_from_the_vacuum_eV": {"highest_filled": -5.17, "lowest_empty": -0.87}}]}, "full_layer": {"criterion": "By our own criterion the layer is full once further molecules would each gain over 0.5 eV less than the first, on average. That is the least limit that we use.", "molecules": 5, "per_nm2": 3.4, "count_by_each_method_among_the_listed_coverages": {"r²SCAN+rVV10": 5, "rev-vdW-DF2": 5, "optB88-vdW": 5, "HSE06-D3(BJ)": 5, "ωB97M-V": 5}}, "values": [{"quantity": "the energy of adding the first molecule", "eV": {"r²SCAN+rVV10": 0.24, "rev-vdW-DF2": 0.19, "optB88-vdW": 0.06, "HSE06-D3(BJ)": 0.06, "ωB97M-V": 0.2}, "agreement": "The slab's 5 methods with dispersion agree on the sign, and span 0.18 eV, or 75% of r²SCAN+rVV10's value."}, {"quantity": "the mean energy of adding a molecule, up to the full layer", "eV": {"r²SCAN+rVV10": 0.38, "rev-vdW-DF2": 0.32, "optB88-vdW": 0.17, "HSE06-D3(BJ)": 0.19, "ωB97M-V": 0.29}, "agreement": "The slab's 5 methods with dispersion agree on the sign, and span 0.21 eV, or 55% of r²SCAN+rVV10's value."}], "structure": {"about": "The full layer as r²SCAN+rVV10 relaxed it, in Å, without the hydrogens on carbon. The vacuum lies along +z.", "cell_in_the_plane": [[12.05, 0.0], [-0.18, 12.04]], "molecules": ["C 15.53 2.80 15.28; C 15.34 1.86 16.47; C 13.88 1.68 16.89; C 13.02 1.11 15.77; S 11.28 1.00 16.34", "C 3.12 7.79 17.85; C 4.38 7.58 17.03; C 4.38 6.24 16.30; C 5.48 6.10 15.26; S 7.12 6.38 16.05", "C 8.56 4.95 19.51; C 9.88 4.62 18.82; C 10.63 5.88 18.42; C 11.98 5.64 17.77; S 11.91 4.84 16.11", "C 11.17 9.61 18.53; C 9.68 9.88 18.38; C 9.22 9.66 16.94; C 7.77 10.05 16.68; S 7.46 9.81 14.89", "C 5.36 -1.08 19.66; C 6.55 -0.16 19.45; C 6.29 0.84 18.32; C 7.54 1.60 17.91; S 7.26 2.95 16.69"], "atoms_of_the_face_that_they_are_bonded_to": "Si 5.97 11.19 14.41; Si 10.31 0.69 14.50; Si 8.51 5.81 14.59; Si 7.37 1.83 14.90; Si 11.34 6.48 14.90"}, "notes_on_the_results": {"doubts": ["By r²SCAN+rVV10 this form wouldn't be taken up in 100 s at 100 Pa and then stay for a second, between 100 and 300 °C, so the layer may not form.", "At 200 °C, with the inhibitor at 100 Pa and what it gives off at 0.1 Pa, this layer's free energy is about 1.7 eV a cell above that of the clean face, by r²SCAN+rVV10 and a lone molecule's thermal terms. So it would fill only with more of the inhibitor, or less of that gas."]}, "run_times": ["search for a layer's packing with the learned potential PET-MAD and D3(BJ), 7 runs (115 to 199 atoms): 2 to 663 s each on 32 vCPUs (AMD EPYC).", "r²SCAN+rVV10 relaxation, with the learned potential PET-MAD choosing the steps, 3 runs (101 to 149 atoms): 21 to 62 s each on 16 vCPUs (AMD EPYC).", "r²SCAN+rVV10 single point, with a search for lower electronic states, 9 runs (101 to 173 atoms): 49 to 80 s each on 16 vCPUs (AMD EPYC, Intel Xeon).", "anneals by molecular dynamics, and relaxations with a learned potential, and not DFT, 6 runs (113 to 173 atoms): 106 to 190 s each on one shared H100.", "r²SCAN+rVV10 start of a relaxation, with the learned potential PET-MAD choosing the steps, 30 runs (113 to 173 atoms): 30 to 124 s each on 16 vCPUs (AMD EPYC, Intel Xeon).", "r²SCAN+rVV10 relaxation of a molecule in the DFT code, with the learned potential PET-MAD choosing the steps, 2 runs (3 to 15 atoms): 16 to 24 s each on 8 vCPUs (AMD EPYC).", "r²SCAN+rVV10 single point of a molecule in the DFT code, with a search for lower electronic states, 2 runs (3 to 15 atoms): 14 to 27 s each on 8 vCPUs (AMD EPYC).", "search for a layer's weakest molecule with the learned potential PET-MAD and D3(BJ) (171 atoms): 74 s on 16 vCPUs (Intel Xeon).", "rev-vdW-DF2 single point, with a search for lower electronic states, 8 runs (101 to 173 atoms): 34 to 59 s each on 16 vCPUs (AMD EPYC).", "optB88-vdW single point, with a search for lower electronic states, 8 runs (101 to 173 atoms): 39 to 57 s each on 16 vCPUs (AMD EPYC, Intel Xeon).", "HSE06-D3(BJ) single point, with a search for lower electronic states, 8 runs (101 to 173 atoms): 13 to 21 s each on one H200.", "ωB97M-V single point, with a search for lower electronic states, 8 runs (101 to 173 atoms): 25 to 38 s each on one H200.", "rev-vdW-DF2 single point of a molecule in the DFT code, with a search for lower electronic states, 2 runs (3 to 15 atoms): 14 to 24 s each on 8 vCPUs (AMD EPYC).", "optB88-vdW single point of a molecule in the DFT code, with a search for lower electronic states, 2 runs (3 to 15 atoms): 12 to 21 s each on 8 vCPUs (AMD EPYC).", "HSE06-D3(BJ) single point of a molecule in the DFT code, with a search for lower electronic states, 2 runs (3 to 15 atoms): 10 to 27 s each on 8 vCPUs (AMD EPYC).", "ωB97M-V single point of a molecule in the DFT code, with a search for lower electronic states, 2 runs (3 to 15 atoms): 36 to 72 s each on 8 vCPUs (AMD EPYC)."]}